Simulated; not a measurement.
{"formula": "LaYRu", "space_group": "I4mm", "property": "electric field gradients and quadrupole couplings", "method": {"name": "r²SCAN+rVV10", "program": "dft", "known_error": "In our tests on 74 crystals, 83 quadrupole couplings of various elements lay typically 10% from the measured ones, and within 25% four times in five, though small ones can be far off."}, "notes": ["The gradients are for atoms at rest. Vzz is the tensor's principal value of largest size. A coupling is the size of eQVzz/h, for the isotope's tabulated quadrupole moment Q (Stone, IAEA, INDC(NDS)-0833, 2021)."], "caution": "Some of these results are doubtful; see the notes after them.", "structure": {"cell": {"a": 3.439, "c": 13.642}, "sites": [["La", "2a", 0, 0, 0], ["Y", "2a", 0, 0, 0.2479], ["Ru", "2a", 0, 0, 0.63]], "relaxed_in": "r²SCAN+rVV10", "starting_structure": "a calculated one from the Alexandria database"}, "values": {"sites": {"La": {"Vzz_1e21_V_per_m2": -13.0, "asymmetry": 0.0, "Vzz_axis": "along c", "isotope": "139La", "quadrupole_coupling_size_MHz": 65.0, "highest_NQR_line_MHz": 13.9}, "Y": {"Vzz_1e21_V_per_m2": -0.01}, "Ru": {"Vzz_1e21_V_per_m2": 5.56, "asymmetry": 0.0, "isotope": "101Ru", "quadrupole_coupling_size_MHz": 61.9, "highest_NQR_line_MHz": 18.6}}}, "ground_state": {"method": "r²SCAN+rVV10", "program": "dft", "energy_above_hull_meV_per_atom": 79, "magnetic_order": "none"}, "notes_on_the_results": {"notes": ["At Y and Ru, a coarser mesh of k-points may change the gradient by up to a quarter, or by 0.04 × 10²¹ V/m² where it is small.", "At Y the asymmetry comes out as 0.00. Only Vzz is given as a value, and it shows only that the gradient is near zero, since in a metal so small a one may be mostly the k-mesh's noise."]}, "run_times": {"this_property": ["r²SCAN+rVV10 single point with electric field gradients (3 atoms, 13,824 k-points): 30 s on 16 vCPUs (Intel Xeon).", "r²SCAN+rVV10 single point with electric field gradients (3 atoms, 5,400 k-points): 37 s on 4 vCPUs (Intel Xeon).", "Together these used 10 vCPU-minutes."]}}